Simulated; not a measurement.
{"formula": "Sr5Si2N6", "space_group": "C2/c", "property": "electric field gradients and quadrupole couplings", "method": {"name": "r²SCAN", "program": "dft", "known_error": "In our tests on 74 crystals, 83 quadrupole couplings of various elements lay typically 10% from the measured ones, and within 25% four times in five, though small ones can be far off."}, "notes": ["The gradients are for atoms at rest. Vzz is the tensor's principal value of largest size. A coupling is the size of eQVzz/h, for the isotope's tabulated quadrupole moment Q (Stone, IAEA, INDC(NDS)-0833, 2021). A site's number counts its element's sites in the structure's order.", "The remaining notes are on the crystal's structure and ground state.", "The gap in r²SCAN is typically 20 to 30% too narrow, by our tests."], "caution": "Some of these results are doubtful; see the notes after them.", "structure": {"cell": {"a": 10.138, "b": 6.47, "c": 13.371, "beta": 100.31}, "sites": [["Sr", "4e", 0, 0.1136, 0.25], ["Sr", "8f", 0.0596, 0.2359, 0.9955], ["Sr", "8f", 0.155, 0.4233, 0.7145], ["Si", "8f", 0.2247, 0.3649, 0.4258], ["N", "8f", 0.0653, 0.4485, 0.3745], ["N", "8f", 0.1525, 0.055, 0.6437], ["N", "8f", 0.2226, 0.083, 0.4416]], "relaxed_in": "r²SCAN", "starting_structure": "a calculated one from the Materials Project"}, "values": {"sites": {"Sr1": {"Vzz_1e21_V_per_m2": -9.65, "asymmetry": 0.81, "isotope": "87Sr", "quadrupole_coupling_size_MHz": 71.2, "highest_NQR_line_MHz": 11.2}, "Sr2": {"Vzz_1e21_V_per_m2": 8.34, "asymmetry": 0.42, "isotope": "87Sr", "quadrupole_coupling_size_MHz": 61.5, "highest_NQR_line_MHz": 10.1}, "Sr3": {"Vzz_1e21_V_per_m2": 13.4, "asymmetry": 0.71, "isotope": "87Sr", "quadrupole_coupling_size_MHz": 98.5, "highest_NQR_line_MHz": 15.7}, "Si": {"Vzz_1e21_V_per_m2": 3.09, "asymmetry": 0.69}, "N1": {"Vzz_1e21_V_per_m2": -1.17, "asymmetry": 0.58, "Vzz_axis": "at 69° to its shortest bond (to Si)", "isotope": "14N", "quadrupole_coupling_size_MHz": 0.58, "highest_NQR_line_MHz": 0.52}, "N2": {"Vzz_1e21_V_per_m2": -1.03, "asymmetry": 0.4, "Vzz_axis": "at 76° to its shortest bond (to Si)", "isotope": "14N", "quadrupole_coupling_size_MHz": 0.509, "highest_NQR_line_MHz": 0.433}, "N3": {"Vzz_1e21_V_per_m2": -1.91, "asymmetry": 0.76, "Vzz_axis": "at 80° to its shortest bond (to Si)", "isotope": "14N", "quadrupole_coupling_size_MHz": 0.945, "highest_NQR_line_MHz": 0.888}}}, "ground_state": {"method": "r²SCAN", "program": "dft", "energy_above_hull_meV_per_atom": 0, "magnetic_order": "none"}, "notes_on_the_results": {"notes": ["By Löwdin's projections, N1's p orbital along the axis of Vzz holds 1.49 electrons, and the two across it 1.44 each on average; N2's p orbital along the axis of Vzz holds 1.49 electrons, and the two across it 1.44 each on average; N3's p orbital along the axis of Vzz holds 1.54 electrons, and the two across it 1.44 each on average. These counts move charge from anions to cations, so they compare only between sites with like neighbours, and to about 0.03 electron. In our tests an imbalance of under 0.2 electron followed the gradient poorly.", "Where the asymmetry is near 1, Vzz's sign and axis say little.", "The remaining notes are on the crystal's structure and ground state.", "Learned potentials relaxed some other structures of this formula and put them higher, and DFT didn't calculate them, so one may still be lower."]}, "run_times": {"this_property": ["r²SCAN single point with electric field gradients (26 atoms, 100 k-points): 9 s on 16 vCPUs (AMD EPYC).", "r²SCAN single point (26 atoms, 100 k-points): 17 s on 16 vCPUs (AMD EPYC).", "Together these used 6.9 vCPU-minutes."]}}